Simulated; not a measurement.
{"formula": "BaPb2BrF5", "space_group": "P4/nmm", "property": "lattice thermal conductivity", "of": {"temperature_K": 600}, "method": {"name": "the phonons' Boltzmann equation with three-phonon, four-phonon and isotope scattering, and wave-like tunnelling between branches, on forces from r²SCAN", "program": "The DFT code, phono3py 4.13 and FourPhonon 1.3, with our own scripts for the force constants", "known_error": "In our tests near 300 K, some in PBEsol, crystals that were too anharmonic for this method or had imaginary modes came out at 0.3 to 4 times the measured value."}, "notes": ["The crystal is taken as perfectly ordered, and any mixing of its elements on one kind of site, as in a solid solution, would usually lower the conductivity, and greatly if their masses differ widely.", "An element's sites are numbered in the order in which the structure lists them.", "Wavevectors q are in the reciprocal axes of the conventional cell.", "The vibrations are calculated without spin–orbit coupling, which can shift them with such heavy atoms.", "The remaining notes are on the crystal's structure and ground state.", "Without spin–orbit coupling, the gap in r²SCAN of a halide of Tl or Pb is typically about 10% too narrow.", "With spin–orbit coupling a gap in r²SCAN is usually too narrow, so it needn't be nearer the real one than the gap without."], "caution": "Some of these results are doubtful; see the notes after them.", "values": {"conductivity_W_per_m_K": null}, "structure": {"origin_choice": 2, "cell": {"a": 5.954, "c": 9.731}, "sites": [["Ba", "2a", 0.75, 0.25, 0], ["Pb", "2c", 0.25, 0.25, 0.2752], ["Pb", "2c", 0.25, 0.25, 0.6795], ["Br", "2b", 0.75, 0.25, 0.5], ["F", "2c", 0.25, 0.25, 0.0387], ["F", "8j", 0.0156, 0.0156, 0.8137]], "relaxed_in": "r²SCAN", "starting_structure": "a calculated one from the Materials Project"}, "ground_state": {"method": "r²SCAN", "program": "dft", "energy_above_hull_meV_per_atom": 0, "magnetic_order": "none"}, "notes_on_the_results": {"notes": ["The conductivity isn't settled, since in displacements as large as thermal motion's at 600 K the cubic forces are 33.2% of the harmonic ones, and we trust force constants of the lattice at rest only up to 30%. The fitted force constants give no imaginary phonon.", "Its phonons' widths are on average 18.4% of their frequencies, counting none as over 100%, where we trust this perturbation theory only up to 8%. Without four-phonon scattering, whose calculated rates are unsure once they are so high, the mean width would be 11.1%. The solution itself came to 0.64 W/(m K), as a mean over directions. That and the figures below may be far off, and count as no values. In our tests, crystals that were too anharmonic mostly came out at 0.4 to 0.9 times their measured conductivities, but CuI at 4 times. The force constants were fitted to the forces in 66 randomly displaced supercells, with Born charges found by perturbation theory with r²SCAN.", "By direction, the solution came to 0.76 W/(m K) in the plane of a and b, and 0.39 along c.", "The heat capacity is 2.12 MJ/(m³ K). In displacements as large as classical thermal motion's, the cubic forces are 33% of the harmonic ones. The strongest bonds set that figure, which says little of a loosely held atom. Over all the modes, most of which carry little heat, the phonons' widths are on average 18.4% of their frequencies, and would be 11.1% without four-phonon scattering. Four-phonon collisions make 29% of the scattering of those that carry the heat.", "Half of the heat is carried by phonons below 32 cm⁻¹, and nine tenths below 179, in a spectrum that reaches 389. Half is carried by free paths of over 3.2 nm, in modes that hold 1.4% of the heat capacity. Half is carried by phonons that are faster than 1.5 km/s, and half by those that live longer than 2.2 ps. These medians follow whichever modes still carry the heat, so more scattering can raise them.", "By frequency, in steps of 25 cm⁻¹ from zero, the shares of the heat are 32, 35, 8, 7, 4, 2, 2, 2, 2 and 2%, with 4% above 250. By branch, counted from the lowest at each wavevector, the first 6 carry 17, 27, 19, 4, 2 and 2%, and the other 48 together 30%.", "These are the 8 modes with the largest shares of the heat on this mesh of 405 wavevectors, each with its number of equivalent wavevectors, its frequency, speed and lifetime, and their joint share: branch 2 at q = (1/9, 0, 0), ×4, 14 cm⁻¹, 2.2 km/s, 18 ps, 6.3%; branch 3 at q = (0, 0, 1/5), ×2, 19 cm⁻¹, 2.6 km/s, 13 ps, 4.0%; branch 3 at q = (1/9, 0, 0), ×4, 19 cm⁻¹, 2.9 km/s, 4.5 ps, 2.9%; branch 1 at q = (1/9, 0, 1/5), ×8, 13 cm⁻¹, 1.4 km/s, 9.7 ps, 2.7%; branch 2 at q = (1/9, 1/9, 1/5), ×8, 18 cm⁻¹, 1.6 km/s, 7.6 ps, 2.4%; branch 3 at q = (1/9, 1/9, 0), ×4, 30 cm⁻¹, 3.2 km/s, 3.5 ps, 2.3%; branch 2 at q = (1/9, 0, 1/5), ×8, 16 cm⁻¹, 1.9 km/s, 4.6 ps, 2.2%; branch 2 at q = (2/9, 1/9, 1/5), ×16, 25 cm⁻¹, 1.7 km/s, 3.6 ps, 2.1%. The modes nearest Γ also stand for the longer waves that the mesh misses, so their shares, and those of the lowest frequencies, depend on the mesh. The four-phonon rates are sampled at random, so the lifetime and share of a mode that is scattered mostly that way can be far off.", "It would be 25% higher without four-phonon scattering, the same with one isotope of each element, and the same by relaxation times. Tunnelling between modes gives 56% of it, or 0.36 W/(m K), which is left out of the shares of the heat above. Our own correction for the longest sound waves, which phono3py's mesh samples poorly, gives 5% of the conductivity. In grains of 100 nm, whose walls scatter every phonon, it is 0.62 W/(m K), or 97% as much. That includes 0.36 W/(m K) of tunnelling, which was calculated again with the walls' scattering added to the modes' widths. Of the heat in those grains, tunnelling aside, half is carried below 35 cm⁻¹ and nine tenths below 190, and the lowest three branches carry 60%. With tunnelling, the conductivity within such a grain is 0.74 W/(m K) along a, 0.74 along b and 0.37 along c. Tunnelling isn't calculated again for the mean values without four-phonon scattering and with one isotope of each element, but is held at 0.36 W/(m K).", "By the fitted force constants, the lowest optical mode at Γ is 39 cm⁻¹, moving the atoms mostly perpendicular to c, with 76% of its kinetic energy on Pb (56% on Pb2 and 20% on Pb1) and 16% on F; and the lowest mode of the waves that double the cell, at Z, is 16 cm⁻¹, moving the atoms mostly perpendicular to c, with 66% of its kinetic energy on Pb (34% on Pb1 and 32% on Pb2), 22% on Ba and 12% on F. Under 40 cm⁻¹ the fit can be off by tens of cm⁻¹, and can hide a weak instability. A mode can be low because its atoms are heavy, so these shares needn't show which atom is held most loosely.", "At 600 K its phonons are strongly damped. Heat then also shifts their frequencies, which is left out, and can change the value by a third or more.", "A separate calculation of its harmonic spectrum, by frozen waves, found no imaginary mode at its own wavevectors."]}, "run_times": {"this_property": ["Drawing of randomly displaced supercells: 1 s on 4 vCPUs (Intel Xeon).", "r²SCAN single point, 48 runs: from 9 s (72 atoms, 4 k-points) to 25 s (90 atoms, 6 k-points) on 16 vCPUs (AMD EPYC), summing to 12 min.", "r²SCAN single point, 22 runs: from 22 s to 34 s (both of those: 54 atoms, 4 k-points) on 4 vCPUs (AMD EPYC), summing to 11 min.", "r²SCAN DFPT permittivity and Born charges with their ground state (18 atoms, 36 k-points, further k-points of its own for the field's response): 16 s on 16 vCPUs (AMD EPYC).", "phono3py and FourPhonon, phonon Boltzmann transport with three-phonon scattering and randomly sampled four-phonon processes, after a fit of force constants to given forces (18 atoms, 405 three-phonon q-points): 3.7 min on 16 vCPUs (Intel Xeon).", "Together these used 5.0 vCPU-hours."]}}